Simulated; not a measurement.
{"formula": "Sr4GeN4", "space_group": "C2/c", "property": "effective masses", "method": {"name": "r²SCAN without spin–orbit coupling or phonons, as the bare bands' conductivity masses, averaged over each edge's carriers at 300 K", "program": "The DFT code and BoltzTraP2 26.3.1", "known_error": "In our tests against HSE06 with spin–orbit coupling, r²SCAN's mean masses were 8% off for the electrons of 12 semiconductors and 13% off for the holes of nine, which were mostly too light."}, "notes": ["A carrier's mass is the harmonic mean over directions.", "The distance to the next band is the least at one k-point, among the states within 0.1 eV of the edge.", "Coordinates of k are in the reciprocal axes of the conventional cell.", "The remaining notes are on the crystal's structure and ground state.", "The gap in r²SCAN is typically 20 to 30% too narrow, by our tests."], "values": {"electron_mass_mₑ": 0.31, "electron_masses_by_direction_mₑ": {"at 3° from c": 0.29, "along b": 0.31, "at 3° from the normal to the bc plane": 0.35}, "electron_density_of_states_mass_mₑ": 0.3, "effective_density_of_conduction_states_at_300_K_per_cm3": 4.1e+18, "conduction_bottom_at": "Γ", "distance_to_the_next_conduction_band_eV": 0.79, "hole_mass_mₑ": 2.2, "hole_masses_by_direction_mₑ": {"at 4° from the normal to the bc plane": 0.98, "at 4° from c": 3.3, "along b": 37}, "hole_density_of_states_mass_mₑ": 5.3, "effective_density_of_valence_states_at_300_K_per_cm3": 3.1e+20, "valence_top_at": "zone-boundary point k = (0.5, 0.5, −0.5)", "distance_to_the_next_valence_band_eV": 0.14}, "structure": {"cell": {"a": 6.715, "b": 11.905, "c": 8.501, "beta": 105.75}, "sites": [["Sr", "8f", 0.1488, 0.1128, 0.4424], ["Sr", "8f", 0.2348, 0.3538, 0.1332], ["Ge", "4e", 0, 0.6247, 0.25], ["N", "8f", 0.0474, 0.27, 0.5921], ["N", "8f", 0.2461, 0.4602, 0.8397]], "relaxed_in": "r²SCAN", "starting_structure": "a calculated one from the Materials Project"}, "ground_state": {"method": "r²SCAN", "program": "dft", "energy_above_hull_meV_per_atom": 24, "magnetic_order": "none"}, "notes_on_the_results": {"notes": ["The remaining notes are on the crystal's structure and ground state.", "The crystal lies 24 meV per atom above another structure of this formula, one from OQMD in space group P2_1/c."]}, "run_times": {"this_property": ["r²SCAN single point with band energies, 5 runs (18 atoms, 30 k-points): from 9 s (bands at 55 k-points) to 26 s (bands at 320 k-points) on 16 vCPUs (AMD EPYC), summing to 92 s.", "r²SCAN single point with band energies (18 atoms, 30 k-points, bands at 1 k-point): 11 s on 4 vCPUs (AMD EPYC).", "BoltzTraP2, band interpolation and Boltzmann transport (18 atoms, 7 bands, 577 irreducible k-points): 10 s on 4 vCPUs (AMD EPYC).", "Together these used 26 vCPU-minutes."]}}